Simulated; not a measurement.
{"formula": "LaCuOS", "space_group": "P4/nmm", "property": "point defect", "of": {"defect": "O on S's site"}, "method": {"name": "HSE06 supercell at one k-point, with the atoms held where r²SCAN left them after a search in PBEsol, and corrected for its size", "program": "VASP 6.6.1, with our DFT code for the band gap and the permittivities, and pydefect 0.10.1 for the correction"}, "notes": ["Charges from +2 to −2 were calculated, in a supercell of 64 atoms whose images lie 11.3 Å apart. There, at one mean-value k-point, away from Γ, VASP relaxed 18 defect structures with PBEsol, and then, with r²SCAN, the best at each charge that the defect held. A relaxation stops, often at its first step in the second functional, once it is predicted to gain under 4 meV more in the first or 8 meV in the second, and that gain is counted. One that runs out of steps may have up to 50 meV left. The size correction (after Kumagai and Oba) uses a static permittivity of 17 to 23 by axis.", "An electron that might trap itself beside it wasn't sought. Only the nearest neighbours are listed, so longer bonds may be left out.", "The remaining notes are on the crystal's structure and ground state.", "r²SCAN puts Cu's and Ag's filled d levels too high, so such a compound's gap is typically 0.6 to 1.1 eV too narrow, and can close."], "caution": "Some of these results are doubtful; see the notes after them.", "values": {"host_band_gap_eV": 2.89, "stable_charges": [0, -2], "transition_levels": [{"charges": "0/-2", "above_valence_band_eV": 1.9, "below_conduction_band_eV": 0.99}]}, "structure": {"origin_choice": 2, "cell": {"a": 3.98, "c": 8.536}, "sites": [["La", "2c", 0.25, 0.25, 0.3515], ["Cu", "2a", 0.75, 0.25, 0], ["O", "2b", 0.75, 0.25, 0.5], ["S", "2c", 0.25, 0.25, 0.8419]], "relaxed_in": "r²SCAN", "starting_structure": "a measured one from the Crystallography Open Database"}, "ground_state": {"method": "r²SCAN", "program": "our DFT code", "energy_above_hull_meV_per_atom": 0, "magnetic_order": "none"}, "notes_on_the_results": {"notes": ["VASP then ran HSE06 on three of the defect's structures and on the perfect cell, with the atoms held. Those are the states that were stable in r²SCAN or might become so, and the hybrid hasn't tested any other charge. The valence-band top is the perfect cell's highest level, moved by r²SCAN's step from its k-point to the true top, and the gap of 2.9 eV is HSE06's by our DFT code.", "As the Fermi level rises through the gap, the defect's charge goes from 0 to −2. (0/−2) lies 1.90 eV above the valence-band top and 0.99 eV below the conduction-band bottom. It takes more than one electron at once (negative U), and there the charge −1 lies 0.15 eV higher. No positive state was found to be stable in the gap.", "Counting from the valence-band top, the study from r²SCAN's energies, in the same gap, has (0/−2) at 1.84 eV.", "At a charge of 0, it has 2 Cu at 1.89 to 1.94 Å and 3 La at 2.44 to 3.29 Å, where S had 4 Cu at 2.40 Å and 4 La at 3.26 Å (of which 1 La is now 3.85 Å away and 2 Cu are now 3.32 to 3.42 Å away), and lies 0.7 Å off the site, and one Cu atom has moved 0.7 Å towards the defect's site. At a charge of −2, it has 1 Cu at 1.91 Å and 2 La at 2.25 Å, where S had 4 Cu at 2.40 Å and 4 La at 3.26 Å (of which 2 La are now 3.82 Å away and 3 Cu are now 3.32 to 3.47 Å away), and lies 1.3 Å off the site, and one Cu atom has moved 1.3 Å towards the defect's site.", "Much of the conduction-band bottom lies on La, whose 4f levels r²SCAN misplaces, so the defect's levels are less sure than usual.", "HSE06 often makes so wide a gap too narrow, by a few tenths of an eV or, in the widest, by over 2 eV, so levels may lie further from one edge or both than is given, and one just inside the true gap may be missed."], "on_the_method": {"known_error": "This sort of defect wasn't checked systematically, but donors' levels deeper than 0.1 eV were 0.3 eV from measured ones on average, and anion vacancies' 0.5 eV."}}, "run_times": {"this_property": ["Our DFT code, r²SCAN single point (8 atoms, 64 k-points): 6 s on 4 vCPUs (AMD EPYC).", "Our DFT code, HSE06 single point (8 atoms, 64 k-points): 16 s on 16 vCPUs (AMD EPYC).", "Our DFT code, r²SCAN single point with band energies (8 atoms, 128 k-points, bands at 4 k-points): 6 s on 4 vCPUs (AMD EPYC).", "Our DFT code, r²SCAN DFPT Γ-point phonons, permittivity and Born charges with their ground state (8 atoms, 100 k-points, further k-points of its own for the field's response): 33 s on 16 vCPUs (AMD EPYC).", "pydefect, finite-size charge corrections, 20 runs: 2 to 4 s each on 4 vCPUs, summing to 60 s.", "Its runs, timed or not, include those on the perfect crystal, and the semilocal search for the defect's structures."]}}